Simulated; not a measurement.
{"property": "adsorption energy", "adsorbate": "C2H4", "adsorbate_name": "ethylene", "adsorbate_formula": "C2H4", "surface": "α-quartz SiO₂(0001) with 9.7 geminal silanols per nm²", "series": ["Adsorption of the C2 hydrocarbons on α-quartz SiO₂(0001) with 9.7 geminal silanols per nm², changing the order of the C–C bond", "Adsorption of C2H4 on hydroxylated SiO₂, changing its form and face"], "definition": "The energy of the slab with one adsorbate, less those of the relaxed clean slab and the free adsorbate, so that a negative one means binding. It has no zero-point, thermal or spin–orbit term.", "method": "Plane-wave PAW DFT, with a dipole correction and Gaussian smearing of 0.01 eV, extrapolated to none. r²SCAN+rVV10 relaxed the slabs at a cutoff of 570 eV with the Γ point. rev-vdW-DF2, RPBE-D3, HSE06-D3 and ωB97M-V are self-consistent single points on those structures, at 510 eV (570 for ωB97M-V). D3 is the dftd3 library's, with zero damping for RPBE and Becke–Johnson damping for HSE06. The free adsorbate is in a box, at Γ. The DFT code's cutoffs are the middle of a smooth edge, and its single points have its search for lower electronic states. The slab's runs have no spin, and that with the adsorbate was tested for a magnetic state.", "slab": "The slab was cut from the bulk crystal, with five planes of Si. Its lowest layers are held at the bulk's places, and their cut bonds are capped with OH. Its top was annealed with the learned potential PET-MAD-S 1.6, and r²SCAN+rVV10 then chose among several forms. Its cell has 35 Si, 84 O and 28 H, and one adsorbate on one side, which is 0.70 per nm².", "search": "The learned potential PET-MAD with D3 proposed poses from 80 starts and 48 further moves. DFT took a few steps in 10 trials, and went on to relax 4. The search was for the whole molecule, and didn't look for its reactions, whose products may lie much lower. Starts were put in contact, so a barrier may lie between the gas and a structure here.", "known_errors": "Against 14 measured energies of small molecules on hydroxylated silica, r²SCAN+rVV10 failed our check. It missed them by 0.51 eV on average (95% of their mean), mostly binding too strongly, and changes between like cases by 0.30 eV (326%). The other methods' errors in the energies were 83% in rev-vdW-DF2, 78% in RPBE-D3, 101% in HSE06-D3 and 93% in ωB97M-V. All but one of those cases set a powder against the best site of a small patch of glass, which has deep hollows and strained Si. They leave out additions across a Si–O bond, by a rule made after the first results. On quartz, the one crystal, r²SCAN+rVV10's error was 5%. In 76 adsorptions of molecules on silicon and, less often, its oxide and nitride, mostly weak ones, the mean differences from our values corrected to CCSD(T) were 8% (0.05 eV) for r²SCAN+rVV10, 10% for rev-vdW-DF2, 12% for ωB97M-V, 15% for RPBE-D3 and 17% for HSE06-D3. In 70 random cases, two searches that were at least as thorough as this one differed by over 0.05 eV in five (by up to 1.2 eV, or about 50%), and in a sixth only one of them found a minimum with the molecule whole. So a lower structure is missed in a few per cent or more. In 25 cases, 1.3 to 2 times the area moved the energy by 0.02 eV on average (1%), and 0.19 at most. In 27 cases on nine crystalline faces, a slab half as thick again moved it by 0.01 eV on average (1%) and 0.08 at most, but on rutile TiO₂(110) the thickness moved it by up to 0.3 eV (12%).", "adsorption_energy_eV": {"r²SCAN+rVV10": -0.25, "rev-vdW-DF2": -0.19, "RPBE-D3": -0.21, "HSE06-D3": -0.23, "ωB97M-V": -0.24}, "agreement": "The 5 functionals agree on the sign. They span 0.06 eV, or 24% of r²SCAN+rVV10's value.", "in_r²SCAN+rVV10": {"geometry": {"about": "A bond here is a distance within 0.4 Å of the sum of two covalent radii, or 0.3 Å with H.", "binding": "No atom of it is within bonding distance of the surface, and it has no ordinary hydrogen bond.", "pair_that_comes_nearest_to_a_bond_ang": {"adsorbate H to surface O": 2.78}, "height_of_its_lowest_C_over_the_outermost_O_ang": 2.3, "its_most_changed_bonds_free_and_adsorbed_ang": {"C–C": [[1.325, 1.326]], "C–H": [[1.084, 1.083], [1.083, 1.084], [1.083, 1.084], [1.084, 1.085]]}, "largest_move_in_the_slab_but_for_H_ang": {"O": 0.03}, "shortest_distance_to_its_periodic_images_ang": 9.89}, "parts_of_the_energy_eV": {"straining_the_slab": 0.01, "straining_the_adsorbate": 0.0, "joining_the_two_in_those_shapes": -0.26}, "rVV10's_term_within_the_whole_eV": -0.13, "bader_charges_e": {"net_on_the_adsorbate's_atoms": 0.01}, "dipole_of_the_free_adsorbate_debye": 0.0, "shift_of_the_vacuum_level_on_adsorption_eV": -0.02, "vibrations": {"about": "Harmonic and unscaled. The slab is fixed. Modes against the surface are rough, and those under 100 cm⁻¹ aren't listed.", "free_per_cm": [3224, 3194, 3133, 3119, 1683, 1470, 1380, 1245, 1078, 973, 967, 831], "adsorbed_per_cm": [3224, 3196, 3130, 3118, 1677, 1466, 1376, 1244, 1083, 986, 976, 831, 168, 105], "change_of_zero_point_energy_on_adsorption_eV": 0.03}, "structure": {"about": "In Å, from the slab's nearest atom, with z along the outward normal.", "cell_ang": [[12.878, 0.0, 0.0], [-6.439, 11.153, 0.0], [0.0, 0.0, 30.0]], "adsorbate": ["C -0.23 -3.45 2.40", "C 0.00 -2.16 2.18", "H -1.24 -3.86 2.37", "H 0.57 -4.14 2.61", "H 1.00 -1.75 2.21", "H -0.82 -1.47 1.98"], "nearest_atoms_of_the_slab": ["H 0.00 0.00 0.00", "H -2.40 -1.24 -0.12", "H 0.93 -4.75 0.03", "O -2.00 -0.36 -0.29", "H 2.20 -2.81 -0.08", "O -2.74 -3.00 0.01", "O 1.89 -4.58 0.02", "O 0.95 0.21 0.00", "O 2.62 -1.94 -0.28", "O -1.08 -5.16 -0.31", "H -1.50 -6.03 -0.12", "Si -1.81 -3.89 -1.00", "Si 1.87 -0.70 -1.00", "H -3.69 -3.19 -0.02", "O -0.56 -2.99 -1.49"]}}, "orbital_levels_from_the_vacuum_eV": {"about": "A thin slab's edges differ from a thick crystal's, and may be those of either face. An empty level within 1.2 eV of the vacuum is left out.", "r²SCAN+rVV10": {"clean_slab_over_the_whole_zone": {"highest_filled": -8.37, "lowest_empty": -1.91}, "free_adsorbate": {"highest_filled": -6.95}, "with_the_adsorbate_on_the_mesh": {"highest_filled": -7.12, "lowest_empty": -1.89, "shares_of_those_on_the_adsorbate": [0.96, 0.01]}}, "HSE06": {"clean_slab_over_the_whole_zone": {"highest_filled": -9.29, "lowest_empty": -1.64}, "free_adsorbate": {"highest_filled": -7.51}, "with_the_adsorbate_on_the_mesh": {"highest_filled": -7.64, "lowest_empty": -1.62, "shares_of_those_on_the_adsorbate": [0.96, 0.01]}}}, "runs_below": "They are those on the slab with its adsorbate, and any that ran out of memory. The references' had like inputs, and are left out with their warnings. The first steps were stopped after six on purpose, which the DFT code can call a failure.", "run_times": ["search for poses with the learned potential PET-MAD-S 1.6.0 and D3 (153 atoms): 2,924 s on 16 vCPUs (AMD EPYC).", "r²SCAN+rVV10 first steps from several poses in the DFT code, 3 runs (153 atoms): 198 to 386 s each on 8 vCPUs (AMD EPYC).", "r²SCAN+rVV10 relaxation, 4 runs (153 atoms): 47 to 192 s each on 8 vCPUs (AMD EPYC).", "r²SCAN+rVV10 forces at displaced structures, for vibrations, in the DFT code (153 atoms): 1,400 s on 8 vCPUs (AMD EPYC).", "r²SCAN+rVV10 single point, 2 runs (153 atoms): 271 to 333 s each on 8 vCPUs (AMD EPYC).", "rev-vdW-DF2 and RPBE single points (153 atoms): 46 s on 8 vCPUs (AMD EPYC).", "HSE06 single point (153 atoms): 17 s on one H200.", "ωB97M-V single point (153 atoms): 30 s on one H200."]}